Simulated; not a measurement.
{"formula": "NaV2O5", "space_group": "Pmmn", "property": "relaxed structure and ground state", "method": {"name": "r²SCAN+D4", "program": "dft", "in_general": "The crystal is relaxed with density functional theory in a plane-wave PAW code, using r²SCAN+D4, with spin. That is r²SCAN, a meta-GGA functional, with the D4 correction for dispersion forces. DFT starts from a learned potential's guess (PET-MAD or PET-OMat) where that lies near the starting structure, and from the starting structure too where the guess goes far. A few collinear magnetic orders are tried wherever a moment survives, and the relaxation keeps the starting symmetry unless such an order lowers it. All this is at 0 K, for perfectly ordered crystals, without zero-point energy, spin–orbit coupling or a Hubbard U. D4 adds an attraction between pairs of atoms, whose strength goes by their elements, their numbers of neighbours and their estimated charges, and a term for triples. For many elements the pairs' strength can change abruptly with the number of neighbours, which put steps of up to 40 meV per atom in the energies of their measured crystals as we scaled the cells. Such steps turned up with Be, Na, Mg, K, Ca, Cr, Mn, Fe, Co, Ni, Rb, Sr, Tc, Ru, Pd, In, Sn, Cs, Ba, Eu, Re, Os, Tl and Pb, though seldom with some of them. Smaller ones, of up to about 7 meV per atom, also turned up with some of the other elements, most often Mo and W."}, "notes": ["The dispersion term of r²SCAN+D4 can change abruptly with an atom's number of neighbours. As we scaled measured crystals' cells, this put steps of up to 18 meV per atom in the energies of some with Na. We didn't check this crystal or its elements' references for such a step. One could make its cell and energy wrong."], "structure": {"origin_choice": 2, "cell": {"a": 3.587, "b": 11.227, "c": 4.726}, "sites": [["Na", "2a", 0.25, 0.25, 0.1418], ["V", "4e", 0.25, 0.5983, 0.3878], ["O", "2b", 0.25, 0.75, 0.5135], ["O", "4e", 0.25, 0.0725, 0.4897], ["O", "4e", 0.25, 0.6146, 0.0497]], "relaxed_in": "r²SCAN+D4", "starting_structure": "a measured one from the Crystallography Open Database", "before_relaxation": {"space_group": "Pmmn", "origin_choice": 2, "cell": {"a": 3.61, "b": 11.311, "c": 4.8}, "sites": [["Na", "2a", 0.25, 0.25, 0.1408], ["V", "4e", 0.25, 0.5979, 0.3922], ["O", "2b", 0.25, 0.75, 0.5195], ["O", "4e", 0.25, 0.073, 0.4877], ["O", "4e", 0.25, 0.6145, 0.058]]}}, "values": {"volume_Å3_per_atom": 11.9, "density_g_per_cm3": 3.57, "formation_energy_eV_per_atom": -2.602, "band_gap_eV": 0.88, "least_direct_gap_eV": 0.9, "magnetic_order": "antiferromagnetic", "net_spin_moment_μB_per_formula_unit": 0.0, "largest_atomic_spin_moment_μB": 0.36}, "measured": ["Measured at 295 K: a = 3.610 Å, b = 11.311 Å and c = 4.800 Å (Meetsma et al., Acta Crystallographica C, 1998; COD 2007864). The relaxed volume is 2.9% smaller. In the measured cell, the relaxed fractional coordinates put every atom within 0.04 Å of its measured place."], "notes_on_the_results": {"notes": ["Relaxed NaV₂O₅: space group Pmmn, 16 atoms in the primitive cell, 11.90 Å³ per atom, 3.57 g/cm³", "Neighbours: Na has 8 O (2 at 2.42, 4 at 2.52 and 2 at 2.58 Å). V has 5 O (1 at 1.61 and 4 at 1.80 to 1.98 Å) [VO₅ square pyramid]. O1 has 2 V at 1.80 Å (142° apart) and 2 Na at 2.42 Å. O2 has 3 V (2 at 1.91 and 1 at 1.98 Å) and 1 Na at 2.58 Å. O3 has 1 V at 1.61 Å and 2 Na at 2.52 Å. The shortest V–V distance is 3.03 Å, Na–V 3.33 Å and Na–Na 3.59 Å.", "Formation energy: −2.602 eV per atom, from bcc Na (space group Im-3m), bcc V (space group Im-3m) and O₂ molecules.", "Magnetism: antiferromagnetic, with no net moment. Spins are opposed in half of the V–V pairs at 3.03 Å and in none at 3.41 Å. The pairs that O bridges at over 140° are V–O–V at 3.41 Å (142°), all parallel; and V–O–V at 3.59 Å (140°), all opposed. The moments within atomic spheres, whose radii are about 0.4 of each atom's shortest bond and so grow with it, are V ±0.36, O1 ±0.07, O3 ±0.05 μB.", "This is the lowest state found from 14 collinear starts. On the structure relaxed from parallel spins, rougher runs with fewer k-points give the states these energies in meV per V, by the share of V–V pairs that are opposed: this order (half at 3.04 Å, none at 3.41 Å, all at 3.59 Å, half at 4.65 Å and all at 4.73 Å), −12.2; half at 3.04 Å, none at 3.41 Å, all at 3.59 Å, half at 4.65 Å and none at 4.73 Å, −12.2; parallel, 0; none at 3.04 Å, none at 3.41 Å, none at 3.59 Å, all at 4.65 Å and all at 4.73 Å, +0.1; half at 3.04 Å, all at 3.41 Å, all at 3.59 Å, half at 4.65 Å and all at 4.73 Å (0.2 μB on V), +86. With each relaxed and with the full k-points, this state lies 13.2 meV per V below parallel spins. The list leaves out further states, from +6.1 up. In the list, the state at +86 is a metal.", "Band gap (r²SCAN+D4): 0.88 eV, indirect. The least direct gap is 0.90 eV. That is in the zone of the magnetic cell, which is twice as large as the crystal's primitive cell and folds its bands."]}, "run_times": {"this_calculation": ["r²SCAN+D4 single point, 9 runs (16 atoms): from 5 s (72 k-points, light settings) to 2.4 min (72 k-points, spin-polarised, light settings) on 4 vCPUs (AMD EPYC), summing to 5.2 min.", "r²SCAN+D4 single point, 11 runs (spin-polarised): from 7 s (32 atoms, 36 k-points, light settings) to 98 s (32 atoms, 96 k-points) on 16 vCPUs, summing to 3.5 min.", "r²SCAN+D4 relaxation, 2 runs (spin-polarised): 84 s (32 atoms, 48 k-points, 5 steps) and 92 s (16 atoms, 100 k-points, 8 steps) on 16 vCPUs (AMD EPYC).", "r²SCAN+D4 single point with band energies, 2 runs (32 atoms, 96 k-points, spin-polarised): 65 s (bands at 125 k-points) and 96 s (bands at 43 k-points) on 16 vCPUs.", "Together these used 2.8 vCPU-hours."]}}